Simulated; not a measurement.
{"formula": "NH4CdCl3", "space_group": "Pnma", "property": "refractive index and optical absorption", "method": {"name": "r²SCAN+rVV10 by independent particles, moved to HSE06's gap, without excitons, local fields, phonons or spin–orbit coupling", "program": "dft", "known_error": "In our tests on 54 crystals with direct gaps over 1.2 eV, it missed the refractive index measured below the gap by 3% on average, while Abbe numbers were about a quarter too high, and absorption near the edge was often only half the measured."}, "notes": ["Local fields would lower the index and the absorption most for light polarised perpendicular to its chains.", "The onsets rest on HSE06's gap, which is too narrow in such halides, and leave out excitons, which lower a real edge and so take back part of that error. In our tests on five, that gap lay from 1.5 eV under the measured edge of absorption to 0.3 above it.", "The remaining notes are on the crystal's structure and ground state.", "The gap in r²SCAN+rVV10 is typically 20 to 30% too narrow, by our tests."], "values": {"refractive_index_at_long_wavelengths": 1.76, "electronic_permittivity": 3.11, "refractive_index_at_589_nm": 1.79, "refractive_index_at_589_nm_by_polarisation": {"along a": 1.78, "along b": 1.8, "along c": 1.79}, "birefringence_at_long_wavelengths": 0.013, "birefringence_at_589_nm": 0.014, "abbe_number": 40, "onset_of_direct_absorption_at_1_per_μm_eV": 5.28, "onset_above_band_gap_eV": 0.18, "onset_of_direct_absorption_at_10_per_μm_eV": 5.95, "direct_absorption_at_589_nm_per_μm": 0, "efficiency_of_an_ideal_solar_cell_0.5_μm_thick_by_direct_absorption_percent": 0.0}, "measured": ["Measured: refractive index 1.711 (powder, at 589 nm, least principal value, grain immersion in white light).", "Measured: refractive index 1.748 (powder, at 589 nm, greatest principal value, grain immersion in white light).", "Measured: refractive index 1.714 (powder, at 589 nm, middle principal value, grain immersion in white light)."], "structure": {"cell": {"a": 9.013, "b": 3.988, "c": 14.549}, "sites": [["N", "4c", 0.059, 0.25, 0.1762], ["H", "4c", 0.0282, 0.25, 0.1084], ["H", "4c", 0.4653, 0.25, 0.2841], ["H", "8d", 0.1227, 0.0445, 0.1923], ["Cd", "4c", 0.3347, 0.25, 0.9421], ["Cl", "4c", 0.2209, 0.25, 0.7826], ["Cl", "4c", 0.3309, 0.25, 0.5034], ["Cl", "4c", 0.4752, 0.25, 0.102]], "relaxed_in": "r²SCAN+rVV10", "starting_structure": "a calculated one from the Materials Project"}, "ground_state": {"method": "r²SCAN+rVV10", "program": "dft", "energy_above_hull_meV_per_atom": 0, "magnetic_order": "none"}, "notes_on_the_results": {"notes": ["Every transition is moved up by 0.82 eV, which makes the least direct gap 5.25 eV, as in HSE06. The band gap in HSE06 is 5.10 eV, and without phonons nothing is absorbed between the two.", "The transition across r²SCAN+rVV10's least direct gap, at Γ, is allowed: its Kane energy 2|p|²/m is 3.00 eV, as a mean over polarisations (5.4 along a, 3.6 along b and 0.00 along c). That is summed over the 4 transitions within about 0.03 eV of the lowest.", "Some polarisation reaches 1 per μm at 5.26 eV, and at 5.46 eV all of them do, a spread of 0.20 eV. By axis, it is first reached at 5.26 eV along a, 5.28 eV along b and 5.46 eV along c.", "Up to 12 eV, the mean ε₂, smoothed, has peaks of 1.8 at 6.9 eV, 4.9 at 8.6 eV and 3.8 at 10.5 eV."]}, "run_times": {"this_property": ["HSE06 single point with band energies (36 atoms, 12 k-points, bands at 5 k-points): 36 s on 16 vCPUs (AMD EPYC).", "r²SCAN+rVV10 single point with independent-particle optics, 2 runs (36 atoms, 36 k-points): 23 s (1 k-point for the optics, 63 empty bands) and 5.0 min (111 empty bands) on 16 vCPUs (AMD EPYC).", "Together these used 95 vCPU-minutes."]}}